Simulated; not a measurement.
{"formula": "GeTeCl2", "space_group": "Pnna", "property": "relaxed structure and formation energy", "method": {"name": "r²SCAN+rVV10", "program": "dft", "known_error": "On crystals of molecules or chains in our tests, it missed measured formation enthalpies by 0.07 eV per atom and volumes by 3% on average. Its competing phases and elements may have used any of our builds. Put on one zero, their energies agreed within 0.13 meV per atom in nine of ten, but about one magnetic run in fifty ended in another state."}, "notes": ["The values with spin–orbit coupling rest on a further run, with no atom moved. All the others leave it out.", "The hull is built from a list of measured and predicted phases of these elements, in the same method. Most of those were relaxed by a learned potential and then loosely by DFT, which in a few left the potential's cell as it was.", "The formation energy is relative to diamond Ge, trigonal Te and Cl₂ molecules.", "Our list of phases has no other structure of this formula, so none was compared.", "The gap of a halide in r²SCAN+rVV10 is typically 25 to 35% too narrow, by our tests."], "values": {"formation_energy_eV_per_atom": -0.703, "energy_above_hull_meV_per_atom": 36, "cohesive_energy_eV_per_atom": 3.0, "band_gap_eV": 1.31, "gap_is_direct": true, "least_direct_gap_eV": 1.31, "density_g_per_cm3": 3.56, "volume_Å3_per_atom": 31.64, "magnetic_order": "none", "formation_energy_with_spin_orbit_eV_per_atom": -0.703, "band_gap_with_spin_orbit_eV": 1.33, "least_direct_gap_with_spin_orbit_eV": 1.33, "dimensions_of_bonding": 1, "is_polar": false, "nearest_neighbours_Å": {"Ge–Cl": 2.16, "Ge–Te": 2.57}, "neighbours": {"Ge": "2 Cl at 2.16 Å (110° apart) and 2 Te at 2.57 Å [GeCl₂Te₂ tetrahedron, angles 103 to 123°]", "Te": "2 Ge at 2.57 Å (95° apart)", "Cl": "1 Ge at 2.16 Å"}, "shortest_distances_of_other_pairs_Å": {"Ge–Ge": 3.8}, "lowest_mixture_of_other_formulas": [{"formula": "GeCl4", "space_group": "P2_1/c", "share_of_atoms": 0.625, "formation_energy_eV_per_atom": -1.155, "structure_is_from": "the Materials Project"}, {"formula": "GeTe", "space_group": "R-3m", "share_of_atoms": 0.25, "formation_energy_eV_per_atom": -0.069, "structure_is_from": "Alexandria"}, {"formula": "Te", "share_of_atoms": 0.125}], "energy_above_that_mixture_meV_per_atom": 36}, "structure": {"cell": {"a": 6.063, "b": 5.791, "c": 14.418}, "sites": [["Ge", "4c", 0.25, 0, 0.1648], ["Te", "4d", 0.5356, 0.25, 0.25], ["Cl", "8e", 0.049, 0.2204, 0.0789]], "relaxed_in": "r²SCAN+rVV10", "before_relaxation": {"source": "a calculated one from the Alexandria database", "space_group": "Pnna", "cell": {"a": 6.656, "b": 6.069, "c": 16.687}, "sites": [["Ge", "4c", 0.25, 0, 0.1739], ["Te", "4d", 0.503, 0.25, 0.25], ["Cl", "8e", 0.05, 0.1888, 0.0971]]}}, "notes_on_the_results": {"notes": ["DFT reaches this structure both by itself and after a learned potential has taken the relaxation's first steps. No distortion of lower symmetry was looked for, except any that an order of spins or orbitals brings, so the crystal may be unstable against one.", "Through its 2 Te and 2 Cl, Ge shares corners with 2 Ge (Ge–Te–Ge 95°).", "The strongest bonds, judged by their lengths, form chains, and the shortest contact between those is Cl–Cl at 3.47 Å.", "No moments survive from a start with parallel spins.", "The band gap is direct, at Γ."]}, "run_times": {"relaxation_and_ground_state": ["The learned potential PET-MAD, first guess at the structure, which DFT may not use (16 atoms): 16 s on 4 vCPUs (AMD EPYC).", "r²SCAN+rVV10 single point, 2 runs (16 atoms, 18 k-points, spin-polarised): 6 to 9 s each on 16 vCPUs (AMD EPYC).", "r²SCAN+rVV10 single point (16 atoms, 18 k-points): 7 s on 4 vCPUs (Intel Xeon 6975P-C).", "r²SCAN+rVV10 relaxation (16 atoms, 18 k-points, 10 steps): 64 s on 4 vCPUs (Intel Xeon Platinum 8488C).", "r²SCAN+rVV10 relaxation, 4 runs (16 atoms): from 13 s (12 k-points, 7 steps) to 45 s (18 k-points, 7 steps) on 16 vCPUs, summing to 96 s.", "r²SCAN+rVV10 single point with band energies, 2 runs (16 atoms, 18 k-points): 12 s (bands at 16 k-points) and 23 s (bands at 48 k-points) on 4 vCPUs (Intel Xeon 6975P-C).", "r²SCAN+rVV10+SOC single point with band energies (16 atoms, 18 k-points, bands at 11 k-points): 18 s on 16 vCPUs (AMD EPYC).", "Together these used 43 vCPU-minutes."]}}